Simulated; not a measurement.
{"formula": "CuCoPdO4", "space_group": "Imma", "property": "refractive index and optical absorption", "method": {"name": "r²SCAN+U by independent particles, moved to HSE06's gap, without excitons, local fields, phonons or spin–orbit coupling", "program": "dft"}, "notes": ["The onsets share the error of HSE06's gap. In our tests on eight compounds of Cr, Fe, Co or Ni without moments, HSE06's gap was always wider than the measured one, by 0.5 to 2.3 eV, about as much as it lay above plain r²SCAN's.", "Coordinates of k are in the reciprocal axes of the conventional cell.", "The remaining notes are on the crystal's structure and ground state.", "r²SCAN binds monovalent Cu in oxides too weakly against divalent Cu and the metal, by about 0.1 eV for each Cu atom in our test against measurement. So it makes Cu₂O unstable against CuO and Cu, though the real one is stable.", "r²SCAN+U puts Cu's and Ag's filled d levels too high, so such a compound's gap is typically 0.8 to 1.5 eV too narrow, and can close."], "caution": "Some of these results are doubtful; see the notes after them.", "values": {"refractive_index_at_long_wavelengths": 3.56, "electronic_permittivity": 12.6, "refractive_index_at_589_nm": 3.8, "refractive_index_at_589_nm_by_polarisation": {"along a": 3.39, "along b": 3.99, "along c": 4.03}, "birefringence_at_long_wavelengths": 0.287, "birefringence_at_589_nm": 0.639, "abbe_number": null, "onset_of_direct_absorption_at_1_per_μm_eV": 1.47, "onset_above_band_gap_eV": 0.41, "onset_of_direct_absorption_at_10_per_μm_eV": 1.6, "direct_absorption_at_589_nm_per_μm": 52, "efficiency_of_an_ideal_solar_cell_0.5_μm_thick_by_direct_absorption_percent": 20.9}, "structure": {"cell": {"a": 5.743, "b": 5.998, "c": 8.312}, "sites": [["Cu", "4e", 0, 0.25, 0.6337], ["Co", "4c", 0.25, 0.25, 0.25], ["Pd", "4a", 0, 0, 0], ["O", "8h", 0, 0.0351, 0.2432], ["O", "8i", 0.2364, 0.25, 0.0185]], "relaxed_in": "r²SCAN+U (U = 2.3 eV on Co)", "starting_structure": "a calculated one from the Alexandria database"}, "ground_state": {"method": "r²SCAN+U", "program": "dft", "energy_above_hull_meV_per_atom": 36, "magnetic_order": "none"}, "notes_on_the_results": {"notes": ["The shift to HSE06's gap, of 0.74 eV, is probably set by d or f levels. It would then be false for the other transitions, and this spectrum far from the real one.", "Every transition is moved up by 0.74 eV, which makes the least direct gap 1.45 eV, as in HSE06. The band gap in HSE06 is 1.06 eV, and without phonons nothing is absorbed between the two.", "The transition across r²SCAN+U's least direct gap, at a point near k = (0.42, 0.36, 0), is weak: its Kane energy 2|p|²/m is 0.13 eV, as a mean over polarisations (0.11 along a, 0.10 along b and 0.17 along c). That is summed over the 2 transitions within about 0.03 eV of the lowest. No transition at that point up to 3.0 eV higher has a mean Kane energy of 1 eV.", "The polarisations' onsets lie close together: their spread, from where one reaches 1 per μm to where all do, is 0.03 eV.", "Up to 8 eV, the mean ε₂, smoothed by 0.1 eV, has peaks of 21 at 2.0 eV, 10 at 3.2 eV, 7.3 at 5.6 eV and 6.7 at 6.7 eV.", "Light of 589 nm lies above the direct gap, so the index there is the real part of a complex one, which we haven't tested and which can change fast with the wavelength. The mean index doesn't rise from 656 nm to 486, where it is 4.87 and 2.48, so it has no Abbe number.", "Sunlight (AM1.5G) offers 45.4 mA/cm² above the band gap of 1.06 eV, of which a film 500 nm thick on a mirror, with no reflection at its front, absorbs 30.1 by direct transitions. With only the radiative loss of a perfect absorber with that gap, a film's efficiency would be 20.9%. With so indirect a gap a real film also absorbs with a phonon's help, as silicon does, and could be far more efficient. That is as uncertain as the absorption near the edge.", "The shift exceeds the gap that it corrects, so the strength of the absorption near the edge is uncertain.", "If this gap lies between the filled and the empty d levels of Co, HSE06 may overstate it, since in pyrite it sets such levels over 1 eV farther apart than GW does (Zhang and Jiang, 2021, Front. Chem. 9, 747972). The onsets would then be too high, and the index too low.", "The remaining notes are on the crystal's structure and ground state.", "One compound that might be among its lowest competing phases, Cu₅Co₁₉O₃₂ (structure by analogy, space group R3m, with 56 atoms in its primitive cell), went uncalculated, so the energy above the hull may be too low."], "on_the_method": {"known_error": "In our test on pyrite, in which so large a shift was set by d levels, this method put the edge of absorption over 1 eV too high."}}, "run_times": {"this_property": ["HSE06 single point with band energies (14 atoms, 5×5×5 k-mesh, bands at 8 k-points): 35 s on 16 vCPUs (AMD EPYC).", "r²SCAN+U single point with independent-particle optics (14 atoms, 300 k-points, 150-point k-mesh for the optics, 133 bands, k·p interpolation between the k-points): 86 s on 4 vCPUs (AMD EPYC).", "r²SCAN+U single point with independent-particle optics (14 atoms, 300 k-points, 1 k-point for the optics, 38 empty bands): 40 s on 4 vCPUs (AMD EPYC).", "Together these used 18 vCPU-minutes."]}}